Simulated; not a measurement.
{"formula": "Li2Cu4S3", "space_group": "C2/m", "property": "relaxed structure and formation energy", "method": {"name": "r²SCAN", "program": "dft", "known_error": "On compounds other than oxides and halides in our tests, it missed measured formation enthalpies by 0.06 eV per atom and volumes by 1.6% on average. Its competing phases and elements may have used any of our builds. Put on one zero, their energies agreed within 0.13 meV per atom in nine of ten, but about one magnetic run in fifty ended in another state."}, "notes": ["A learned potential took the relaxation's first steps, and DFT finished it. No distortion of lower symmetry was looked for, except any that an order of spins or orbitals brings, so the crystal may be unstable against one.", "The hull is built from a list of measured and predicted phases of these elements, in the same method. Most of those were relaxed by a learned potential and then loosely by DFT, which in a few left the potential's cell as it was.", "In our tests the cohesive energies of 22 transition metals missed by 0.4 eV per atom on average, and a compound carries its elements' errors in proportion.", "A label such as Li1 counts that element's sites, in the structure's order.", "The formation energy is relative to bcc Li, fcc Cu and orthorhombic S₈.", "r²SCAN puts Cu's and Ag's filled d levels too high, so such a compound's gap is typically 0.6 to 1.1 eV too narrow, and can close."], "caution": "Some of these results are doubtful; see the notes after them.", "structure": {"cell": {"a": 15.615, "b": 3.769, "c": 9.823, "beta": 107.85}, "sites": [["Li", "4i", 0.1762, 0, 0.4165], ["Li", "4i", 0.2717, 0, 0.1405], ["Cu", "4i", 0.0836, 0, 0.9672], ["Cu", "4i", 0.086, 0, 0.6146], ["Cu", "4i", 0.4569, 0, 0.8643], ["Cu", "4i", 0.4593, 0, 0.5946], ["S", "4i", 0.0128, 0, 0.259], ["S", "4i", 0.3306, 0, 0.4065], ["S", "4i", 0.3351, 0, 0.9386]], "relaxed_in": "r²SCAN", "before_relaxation": {"source": "a calculated one from the Alexandria database", "space_group": "C2/m", "cell": {"a": 15.648, "b": 3.796, "c": 9.916, "beta": 108.11}, "sites": [["Li", "4i", 0.175, 0, 0.4156], ["Li", "4i", 0.2745, 0, 0.1413], ["Cu", "4i", 0.086, 0, 0.9694], ["Cu", "4i", 0.087, 0, 0.6142], ["Cu", "4i", 0.4557, 0, 0.8628], ["Cu", "4i", 0.4589, 0, 0.5954], ["S", "4i", 0.0109, 0, 0.2574], ["S", "4i", 0.3297, 0, 0.4068], ["S", "4i", 0.3331, 0, 0.9352]]}}, "values": {"formation_energy_eV_per_atom": -0.623, "energy_above_hull_meV_per_atom": 29, "cohesive_energy_eV_per_atom": 3.69, "band_gap_eV": 0.31, "gap_is_direct": true, "least_direct_gap_eV": 0.31, "density_g_per_cm3": 4.4, "volume_Å3_per_atom": 15.29, "magnetic_order": "none", "dimensions_of_bonding": 3, "is_polar": false, "nearest_neighbours_Å": {"Cu–S": 2.24, "Li–S": 2.44}, "neighbours": {"Li1": "4 S (1 at 2.44, 1 at 2.55 and 2 at 2.59 Å) and 3 Cu (1 at 2.73 and 2 at 2.81 Å) [LiS₄, with angles of 93, 100, 106 and 142°]", "Li2": "4 S (1 at 2.47, 2 at 2.48 and 1 at 2.49 Å) and 1 Cu at 2.91 Å [LiS₄, with angles of 98, 99, 109 and 137°]", "Cu1 and Cu2": "3 S at 2.26 to 2.34 Å, 5 Cu at 2.70 to 2.93 Å and 1 Li at 2.73 to 2.91 Å", "Cu3": "3 S (1 at 2.24 and 2 at 2.37 Å) and 6 Cu at 2.59 to 2.71 Å", "Cu4": "3 S (1 at 2.28 and 2 at 2.33 Å), 6 Cu at 2.55 to 2.72 Å and 2 Li at 2.81 Å", "S1": "6 Cu at 2.26 to 2.37 Å and 1 Li at 2.55 Å", "S2": "3 Cu (1 at 2.28 and 2 at 2.34 Å) and 4 Li (1 at 2.44, 1 at 2.49 and 2 at 2.59 Å)", "S3": "3 Cu (1 at 2.24 and 2 at 2.30 Å) and 3 Li (1 at 2.47 and 2 at 2.48 Å)"}, "shortest_distances_of_other_pairs_Å": {"Li–Li": 3.04}, "lowest_mixture_of_other_formulas": [{"formula": "Cu3S2", "space_group": "P-42_1m", "share_of_atoms": 0.556, "formation_energy_eV_per_atom": -0.267, "structure_is_by_analogy": true}, {"formula": "Li2S", "space_group": "Fm-3m", "share_of_atoms": 0.333, "formation_energy_eV_per_atom": -1.511, "structure_is_from": "the Materials Project"}, {"formula": "Cu", "share_of_atoms": 0.111}], "energy_above_that_mixture_meV_per_atom": 29}, "notes_on_the_results": {"notes": ["With a gap as narrow as this crystal's, r²SCAN can put the wrong valley lowest, as it does in Ge.", "Through its 4 S, Li1 shares edges with 2 Li and 3 Cu, and corners with 5 Li (Li–S–Li 89 to 129°) and 9 Cu. Through its 4 S, Li2 shares edges with 2 Li and 1 Cu, and corners with 5 Li (Li–S–Li 89 to 129°) and 10 Cu. Through its 3 S, each Cu shares edges with 0 to 2 Li and 0 to 1 Cu, and corners with 2 to 7 Li and 9 to 10 Cu (Cu–S–Cu 71 to 159°).", "Learned potentials relaxed some other structures of this formula and put them higher, and DFT didn't calculate them, so one may still be lower.", "No moments survive from a start with parallel spins.", "The band gap is direct, at Γ."]}, "run_times": {"relaxation_and_ground_state": ["The learned potential PET-MAD, first guess at the structure, which DFT may not use (18 atoms): 10 s on 4 vCPUs (Intel Xeon).", "r²SCAN single point, 2 runs (18 atoms): 16 s (36 k-points, spin-polarised) and 16 s (60 k-points, light settings) on 4 vCPUs (Intel Xeon).", "r²SCAN single point, 3 runs (18 atoms): from 11 s (60 k-points, spin-polarised, light settings) to 19 s (192 k-points) on 16 vCPUs (Intel Xeon), summing to 44 s.", "r²SCAN relaxation (18 atoms, 60 k-points, 6 steps): 20 s on 16 vCPUs (Intel Xeon).", "r²SCAN single point with band energies (18 atoms, 96 k-points, bands at 138 k-points): 49 s on 16 vCPUs (Intel Xeon).", "r²SCAN single point with band energies (18 atoms, 96 k-points, bands at 5 k-points): 29 s on 4 vCPUs (Intel Xeon).", "Together these used 35 vCPU-minutes."]}}